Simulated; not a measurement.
{"formula": "In4SeS3", "space_group": "Pmn2_1", "property": "relaxed structure and formation energy", "method": {"name": "r²SCAN+rVV10", "program": "dft", "known_error": "On layered crystals in our tests, it missed measured formation enthalpies by 0.08 eV per atom and volumes by 1.9% on average. Its competing phases and elements may have used any of our builds. Put on one zero, their energies agreed within 0.13 meV per atom in nine of ten, but about one magnetic run in fifty ended in another state."}, "notes": ["A learned potential took the relaxation's first steps, and DFT finished it. No distortion of lower symmetry was looked for, except any that an order of spins or orbitals brings, so the crystal may be unstable against one.", "The hull is built from a list of measured and predicted phases of these elements, in the same method. Most of those were relaxed by a learned potential and then loosely by DFT, which in a few left the potential's cell as it was.", "A label such as In1 counts that element's sites, in the structure's order.", "The formation energy is relative to fcc In, trigonal Se and orthorhombic S₈.", "Our list of phases has no other structure of this formula, so none was compared."], "caution": "Some of these results are doubtful; see the notes after them.", "structure": {"cell": {"a": 7.869, "b": 9.598, "c": 6.394}, "sites": [["In", "2a", 0, 0.1213, 0], ["In", "2a", 0, 0.8678, 0.4901], ["In", "4b", 0.2256, 0.3443, 0.4647], ["Se", "2a", 0, 0.8606, 0.8985], ["S", "2a", 0, 0.1163, 0.3907], ["S", "4b", 0.2443, 0.2649, 0.8924]], "relaxed_in": "r²SCAN+rVV10", "before_relaxation": {"source": "a calculated one from the Alexandria database", "space_group": "Pmn2_1", "cell": {"a": 8.022, "b": 9.707, "c": 6.59}, "sites": [["In", "2a", 0, 0.1221, 0], ["In", "2a", 0, 0.8656, 0.49], ["In", "4b", 0.2241, 0.3383, 0.4697], ["Se", "2a", 0, 0.8623, 0.8921], ["S", "2a", 0, 0.1119, 0.3828], ["S", "4b", 0.2441, 0.2661, 0.8969]]}}, "values": {"formation_energy_eV_per_atom": -0.55, "energy_above_hull_meV_per_atom": 143, "cohesive_energy_eV_per_atom": 3.36, "band_gap_eV": 1.06, "gap_is_direct": false, "least_direct_gap_eV": 1.27, "density_g_per_cm3": 4.36, "volume_Å3_per_atom": 30.18, "magnetic_order": "none", "dimensions_of_bonding": 2, "is_polar": true, "nearest_neighbours_Å": {"In–S": 2.46, "In–Se": 2.58}, "neighbours": {"In1": "3 S (2 at 2.46 and 1 at 2.50 Å) and 1 Se at 2.58 Å [InS₃Se tetrahedron, angles 103 to 118°]", "In2": "3 S (2 at 2.46 and 1 at 2.47 Å) and 1 Se at 2.61 Å [InS₃Se tetrahedron, angles 104 to 116°]", "In3": "2 S at 2.84 and 2.86 Å, 1 Se at 2.95 Å and 1 In at 3.55 Å [InS₂Se, with angles of 85 and 89°]", "Se": "4 In (1 at 2.58, 1 at 2.61 and 2 at 2.95 Å, the nearest two 103° apart)", "S1": "4 In (1 at 2.47, 1 at 2.50 and 2 at 2.86 Å, the nearest two 106° apart)", "S2": "3 In (2 at 2.46 and 1 at 2.84 Å, the nearest two 106° apart)"}, "lowest_mixture_of_other_formulas": [{"formula": "InS", "space_group": "Pnnm", "share_of_atoms": 0.75, "formation_energy_eV_per_atom": -0.706, "structure_is_from": "the Materials Project"}, {"formula": "InSe", "space_group": "R3m", "share_of_atoms": 0.25, "formation_energy_eV_per_atom": -0.654, "structure_is_from": "the Materials Project"}], "energy_above_that_mixture_meV_per_atom": 143}, "notes_on_the_results": {"notes": ["In a separate calculation of its elastic constants at 0 K, a strain lowered the structure's energy, so it came out mechanically unstable. These values are for it undistorted.", "Through their 1 Se and 3 S, In1 and In2 each share corners with 10 In (In–S/Se–In 99 to 134°). Through its 1 Se and 2 S, In3 shares corners with 8 In (In–S/Se–In 77 to 134°).", "The strongest bonds, judged by their lengths, form layers, and the shortest contact between those is In–S at 3.79 Å.", "No moments survive from a start with parallel spins.", "The band gap is indirect, from Γ to the zone-boundary point k = (0, 0.5, 0). The least direct gap lies at the zone-boundary point k = (0, 0.5, 0). Here k is in the reciprocal axes of the conventional cell.", "At its size, the gap in r²SCAN+rVV10 is typically 20 to 40% too narrow, by our tests, and can be under half the real one."]}, "run_times": {"relaxation_and_ground_state": ["The learned potential PET-MAD, first guess at the structure, which DFT may not use (16 atoms): 12 s on 4 vCPUs (AMD EPYC).", "r²SCAN+rVV10 single point (16 atoms, 24 k-points, spin-polarised): 18 s on 4 vCPUs (AMD EPYC 9R45).", "r²SCAN+rVV10 relaxation, 2 runs (16 atoms): 30 s (80 k-points, 2 steps) and 43 s (24 k-points, 10 steps) on 4 vCPUs (Intel Xeon 6975P-C).", "r²SCAN+rVV10 single point with band energies, 2 runs (16 atoms, 24 k-points): 23 s (bands at 7 k-points) and 68 s (bands at 57 k-points) on 4 vCPUs.", "r²SCAN+rVV10 single point with band energies (16 atoms, 24 k-points, bands at 20 k-points): 11 s on 16 vCPUs (Intel Xeon 6975P-C).", "Together these used 16 vCPU-minutes."]}}